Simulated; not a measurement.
{"formula": "CaBr4", "space_group": "P-1", "property": "refractive index and optical absorption", "method": {"name": "r²SCAN+rVV10 by independent particles, moved to HSE06's gap, without excitons, local fields, phonons or spin–orbit coupling", "program": "dft", "known_error": "In our tests on 54 crystals with direct gaps over 1.2 eV, it missed the refractive index measured below the gap by 3% on average, while Abbe numbers were about a quarter too high, and absorption near the edge was often only half the measured."}, "notes": ["Local fields, which are strong in a molecule or a molecular ion, would lower the index most along its bonds, and can halve the birefringence.", "The onsets share the error of HSE06's gap. In our tests on 150 semiconductors to which it gave 1 to 4 eV, HSE06 missed the measured gap by 0.3 eV on average, and was up to about 1 eV too narrow in ionic ones.", "Coordinates of k are in the reciprocal axes of the conventional cell.", "The remaining notes are on the crystal's structure and ground state.", "The gap of a halide in r²SCAN+rVV10 is typically 25 to 35% too narrow, by our tests."], "caution": "Some of these results are doubtful; see the notes after them.", "structure": {"cell": {"a": 5.564, "b": 7.809, "c": 7.986, "alpha": 69.92, "beta": 86.03, "gamma": 69.92}, "sites": [["Ca", "2i", 0.1508, 0.1742, 0.1101], ["Br", "2i", 0.0973, 0.658, 0.6086], ["Br", "2i", 0.2194, 0.5088, 0.1624], ["Br", "2i", 0.2805, 0.9713, 0.854], ["Br", "2i", 0.3837, 0.8122, 0.4222]], "relaxed_in": "r²SCAN+rVV10", "starting_structure": "a calculated one from the Alexandria database"}, "values": {"refractive_index_at_long_wavelengths": 2.15, "electronic_permittivity": 4.89, "refractive_index_at_589_nm": 2.32, "refractive_index_at_589_nm_by_polarisation": {"at 27° from c": 1.8, "at 47° from b": 1.81, "at 42° from a": 3.35}, "birefringence_at_long_wavelengths": 1.132, "birefringence_at_589_nm": 1.549, "abbe_number": 7.5, "onset_of_direct_absorption_at_1_per_μm_eV": 3.16, "onset_above_band_gap_eV": 0.22, "onset_of_direct_absorption_at_10_per_μm_eV": 3.26, "direct_absorption_at_589_nm_per_μm": 0, "efficiency_of_an_ideal_solar_cell_0.5_μm_thick_by_direct_absorption_percent": 3.4}, "ground_state": {"method": "r²SCAN+rVV10", "program": "dft", "energy_above_hull_meV_per_atom": 16, "magnetic_order": "none"}, "notes_on_the_results": {"notes": ["Every transition is moved up by 0.83 eV, which makes the least direct gap 2.95 eV, as in HSE06. That is also its band gap, to within 0.02 eV.", "The transition across r²SCAN+rVV10's least direct gap, at the zone-boundary point k = (0.5, 0.5, 0.5), is weak: its Kane energy 2|p|²/m is 0.03 eV, as a mean over polarisations. The first transition at that point whose mean Kane energy is 1 eV or more lies 0.26 eV higher.", "Some polarisation reaches 1 per μm at 3.05 eV, and at 3.53 eV all of them do, a spread of 0.48 eV. The first polarisation lies at 46° from a and the last at 28° from c, 90° apart.", "Up to 10 eV, the mean ε₂, smoothed by 0.1 eV, has peaks of 14 at 3.6 eV and 4.4 at 8.0 eV.", "The mean indices, the absorption, its onsets and the efficiency are from n and k averaged over the three principal polarisations, whose permittivities are the eigenvalues of the complex tensor. The electronic permittivity is the mean of those eigenvalues in the static limit, and so needn't be the mean index squared.", "Sunlight (AM1.5G) offers 2.2 mA/cm² above the band gap of 2.94 eV, of which a film 500 nm thick on a mirror, with no reflection at its front, absorbs 1.4. With only the radiative loss of a perfect absorber with that gap, a film's efficiency would be 3.4%.", "Spin–orbit coupling, which is left out, narrows the band gap by 0.07 eV, and may move the onsets by as much."]}, "run_times": {"this_property": ["HSE06 single point with band energies (10 atoms, 36 k-points, bands at 8 k-points): 11 s on 16 vCPUs (Intel Xeon).", "r²SCAN+rVV10 single point with independent-particle optics (10 atoms, 60 k-points, 102 bands, k·p interpolation between the k-points): 74 s on 4 vCPUs (Intel Xeon).", "r²SCAN+rVV10 single point with independent-particle optics (10 atoms, 60 k-points, 1 k-point for the optics, 30 empty bands): 41 s on 4 vCPUs (Intel Xeon).", "Together these used 11 vCPU-minutes."]}}